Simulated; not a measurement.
{"formula": "Cu2ZnSiTe4", "space_group": "I-42m", "property": "core-level binding energy in X-ray photoemission", "of": {"line": "Te 3d5/2"}, "method": {"name": "HSE06 without the valence electrons' spin–orbit coupling, with a core electron taken out of one atom in a supercell of 64 atoms, and the valence electrons relaxed (ΔSCF)", "program": "dft", "known_error": "In our tests without moments, this calculation in HSE06 put 15 measured lines of elements past Ti too low by 0.4 to 2.8 eV, so only differences between one element's crystals should be set against measurements."}, "notes": ["The hole leaves the supercell charged. The DFT code adds 0.16 eV for its periodic images, with the electrons' permittivity of 10.8 to 11.7 that it gives in r²SCAN.", "Counted from the valence band's top, an energy tells as much of that top as of the atom's charge, and a spectrum that is counted from the Fermi level would lie higher.", "If the valence band's top is mainly of the p states of Te, spin–orbit coupling would raise it, and the energy with it, by tenths of an eV.", "The energies are the calculation's own, with no measured line to set their scale. In the supercell, the DFT code's search for a lower state of the electrons was off. Satellites, vibrations and surfaces are left out.", "The remaining notes are on the crystal's structure and ground state.", "r²SCAN+rVV10 puts Cu's and Ag's filled d levels too high, so such a compound's gap is typically 0.6 to 1.1 eV too narrow, and can close.", "With spin–orbit coupling a gap in r²SCAN+rVV10 is usually too narrow, so it needn't be nearer the real one than the gap without."], "values": {"binding_energy_from_the_valence_band_top_eV": 569.8, "counted_from": "the valence band's top"}, "structure": {"cell": {"a": 5.947, "c": 11.842}, "sites": [["Cu", "4d", 0, 0.5, 0.25], ["Zn", "2a", 0, 0, 0], ["Si", "2b", 0, 0, 0.5], ["Te", "8i", 0.2422, 0.2422, 0.3703]], "relaxed_in": "r²SCAN+rVV10", "starting_structure": "a calculated one from the Materials Project"}, "ground_state": {"method": "r²SCAN+rVV10", "program": "dft", "energy_above_hull_meV_per_atom": 11, "magnetic_order": "none"}, "notes_on_the_results": {"notes": ["The same calculation in plain r²SCAN gives 572.88 eV. Part of that difference is the core's own, and alike in all of the element's crystals."]}, "run_times": {"this_property": ["HSE06 single point (8 atoms, 72 k-points): 31 s on 16 vCPUs (AMD EPYC).", "r²SCAN DFPT permittivity and Born charges with their ground state (8 atoms, 147 k-points, 147-point k-mesh for the density and further k-points of its own for the field's response): 35 s on 16 vCPUs (AMD EPYC).", "pydefect, image-charge correction: 2 s on 4 vCPUs (AMD EPYC).", "HSE06 ΔSCF core-level binding energy from a ground state and a spin-polarised core-hole run (64 atoms, 9 k-points): 2.1 h on 32 vCPUs (Intel Xeon).", "r²SCAN+rVV10 single point (8 atoms, 72 k-points): 13 s on 4 vCPUs (AMD EPYC).", "r²SCAN single point (8 atoms, 72 k-points): 9 s on 4 vCPUs (AMD EPYC).", "r²SCAN ΔSCF core-level binding energy from a ground state and a spin-polarised core-hole run (64 atoms, 9 k-points): 4.8 min on 16 vCPUs (AMD EPYC).", "Together these used 68 vCPU-hours."]}}